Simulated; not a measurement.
{"formula": "CsKS", "space_group": "Pnma", "property": "relaxed structure and formation energy", "method": {"name": "r²SCAN+rVV10", "program": "dft"}, "notes": ["A learned potential took the relaxation's first steps, and DFT finished it. No distortion of lower symmetry was looked for, except any that an order of spins or orbitals brings, so the crystal may be unstable against one.", "The hull is built from a list of measured and predicted phases of these elements, in the same method. Most of those were relaxed by a learned potential and then loosely by DFT, which in a few left the potential's cell as it was.", "The formation energy is relative to bcc Cs, bcc K and orthorhombic S₈.", "The gap in r²SCAN+rVV10 is typically 20 to 30% too narrow, by our tests."], "caution": "Some of these results are doubtful; see the notes after them.", "structure": {"cell": {"a": 8.52, "b": 5.145, "c": 9.302}, "sites": [["Cs", "4c", 0.0164, 0.25, 0.1816], ["K", "4c", 0.1483, 0.25, 0.5771], ["S", "4c", 0.2783, 0.25, 0.8945]], "relaxed_in": "r²SCAN+rVV10", "before_relaxation": {"source": "a calculated one from the Alexandria database", "space_group": "Pnma", "cell": {"a": 8.698, "b": 5.18, "c": 9.605}, "sites": [["Cs", "4c", 0.0232, 0.25, 0.1771], ["K", "4c", 0.1449, 0.25, 0.5746], ["S", "4c", 0.276, 0.25, 0.8904]]}}, "values": {"formation_energy_eV_per_atom": -1.305, "energy_above_hull_meV_per_atom": 0, "cohesive_energy_eV_per_atom": 2.9, "band_gap_eV": 3.1, "gap_is_direct": true, "least_direct_gap_eV": 3.1, "density_g_per_cm3": 3.32, "volume_Å3_per_atom": 33.98, "magnetic_order": "none", "dimensions_of_bonding": 3, "is_polar": false, "nearest_neighbours_Å": {"K–S": 3.15, "Cs–S": 3.48}, "neighbours": {"Cs": "5 S (1 at 3.48, 2 at 3.66 and 2 at 3.69 Å) and 2 K at 3.69 Å", "K": "4 S (3 at 3.15 and 1 at 3.16 Å) [KS₄ tetrahedron, angles 104 to 116°]", "S": "4 K (3 at 3.15 and 1 at 3.16 Å) and 5 Cs (1 at 3.48, 2 at 3.66 and 2 at 3.69 Å)"}, "shortest_distances_of_other_pairs_Å": {"K–K": 3.88}, "lowest_mixture_of_other_formulas": [{"formula": "CsK3S2", "space_group": "Pmc2_1", "share_of_atoms": 0.667, "formation_energy_eV_per_atom": -1.273, "structure_is_from": "Alexandria"}, {"formula": "Cs2S", "space_group": "Pnma", "share_of_atoms": 0.333, "formation_energy_eV_per_atom": -1.279, "structure_is_from": "the Materials Project"}], "energy_above_that_mixture_meV_per_atom": -31}, "notes_on_the_results": {"notes": ["Learned potentials relaxed some other structures of this formula and put them higher, and DFT didn't calculate them, so one may still be lower. The nearest is in space group P4/nmm, and is estimated to lie about 20 meV per atom higher.", "The relaxed crystal is itself among the listed phases, one built by analogy.", "No moments survive from a start with parallel spins.", "The band gap is direct, at Γ."], "on_the_method": {"known_error": "On compounds with a large volume per atom in our tests, it missed measured formation enthalpies by 0.06 eV per atom and volumes by 1.7% on average. Its competing phases and elements may have used any of our builds. Put on one zero, their energies agreed within 0.13 meV per atom in nine of ten, but about one magnetic run in fifty ended in another state."}}, "run_times": {"relaxation_and_ground_state": ["The learned potential PET-MAD, first guess at the structure, which DFT may not use (12 atoms): 10 s on 4 vCPUs (Intel Xeon).", "r²SCAN+rVV10 single point, 2 runs (12 atoms): 12 s (24 k-points, spin-polarised) and 21 s (90 k-points) on 4 vCPUs.", "r²SCAN+rVV10 relaxation (12 atoms, 24 k-points, 4 steps): 10 s on 4 vCPUs (AMD EPYC).", "r²SCAN+rVV10 single point with band energies (12 atoms, 24 k-points, bands at 54 k-points): 8 s on 16 vCPUs (AMD EPYC).", "r²SCAN+rVV10 single point with band energies (12 atoms, 24 k-points, bands at 4 k-points): 6 s on 4 vCPUs (AMD EPYC).", "Together these used 6.1 vCPU-minutes."]}}